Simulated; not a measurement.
{"fragment": "H2O", "formula": "H2O", "face": "Ni₂Al₃(10-11)", "about": "Part of a network of reactions for the thermal atomic layer deposition of Ni2Al3 on itself. The slab was cut from the crystal at rev-vdW-DF2's lattice (a = 4.023, c = 4.895 Å), and is 8.5 Å thick, with its lowest 56% of atoms held and Al outermost. In rev-vdW-DF2 it had the lowest surface energy of 27 endings of 9 low-index faces that aren't polar, each in its smallest cell, at chemical potentials midway between those of the film's equilibria with its two neighbouring solids. In rev-vdW-DF2's tests of this slab with Cl, CO and an adatom, a finer k-mesh than the energies' moved an energy of adsorption by up to 0.01 eV (0.9%), a wider cell (where the site was the same) by 0.01 eV (0.9%), and more held layers by 0.04 eV (2.9%), where the percentages are of those energies' mean size.", "method": "Plane-wave PAW DFT. rev-vdW-DF2 made the structures and vibrations, from starts that learned potentials proposed, and r²SCAN+rVV10, optB88-vdW and RPBE are single points on those structures. optB88-vdW is close kin to rev-vdW-DF2, so their agreement shows little, and RPBE has no dispersion, so it binds large fragments too weakly. A star marks what is adsorbed. Each fragment is alone in its cell on a clean face, where a film that grows is crowded and rough. Energies are electronic, with no zero-point energy unless they say so. The slab is Al60Ni30, with its lowest 50 atoms held, in a cell of 1.21 nm² by 25 Å, with a dipole correction. Its k-mesh is 2×2 shifted for structures and 3×3 for energies, which are extrapolated from a Gaussian smearing of 0.2 eV. Each energy had a search for lower electronic states. rev-vdW-DF2's also tested for a magnet, and the other methods have spin only where it found one. Free molecules and solids were relaxed in rev-vdW-DF2 too, in cells and meshes of their own, and each method has one cutoff for them and the slab. Atoms count as bonded within 1.22 times the sum of their covalent radii plus 0.1 Å, and hollows of different stacking aren't told apart. Wavenumbers are with the slab held still, so by the reduced mass the stretch of a bond to one of its atoms is too low, by up to about half where that atom is much the lighter.", "search": "The learned potential PET-MAD relaxed 32 starts, which were made by docking it at random sites. It then tried 16 changes to the lowest. Another learned potential relaxed 96 more starts. DFT relaxed 3 of the proposed structures.", "known_errors": ["Against 9 binding energies of H, O and small molecules on Ru, Rh and Ir, derived from measurements, the mean absolute error was 0.33 eV (29% of the mean size) in rev-vdW-DF2, 0.49 (43%) in r²SCAN+rVV10, 0.33 (29%) in optB88-vdW and 0.29 (25%) in RPBE. In rev-vdW-DF2, all of them were too strong. RPBE's error is mostly that of NH₃ and two alkanes, which it binds too weakly or not at all. In rev-vdW-DF2, 7 differences between them of over 0.2 eV (0.61 on average) were 25% off, and 100% had the right sign. So rev-vdW-DF2 missed our pass mark (0.2 eV and 25%, with differences under 50% off and 85% right in sign). Trends between faces are barely tested. No measured case had a halogen, a precursor or a large ligand, or was on Mo or a compound.", "A random 75 early fragments were searched again, about three times as hard and from another seed. In rev-vdW-DF2 that found a state over 0.1 eV lower (3% of a mean formation energy) in 6 of them, by at most 0.8 eV. The larger ones among them had had about 50 to 65 starts on PET-MAD, where later ones have 112."], "adsorption_energy_eV": {"reaction": "H2O(g) → H2O*", "rev-vdW-DF2": -0.74, "r²SCAN+rVV10": -0.85, "optB88-vdW": -0.74, "RPBE": -0.42, "range": "0.43 eV, 63% of their mean size (0.11 eV without RPBE)", "signs": "agree"}, "desorption": {"about": "Whole, by detailed balance with an ideal gas, assuming that every collision sticks with no barrier, on 15 sites a nm². It may react sooner. The adsorbate's atoms vibrate harmonically on a rigid slab, with imaginary modes and those under 50 cm⁻¹ raised to that, which understates the entropy of what is loosely bound.", "°C": [200, 300, 400], "rev-vdW-DF2_zero_point_change_on_adsorbing_eV": 0.07, "free_energy_of_adsorption_at_10_Pa_eV": {"rev-vdW-DF2": [0.34, 0.56, 0.77], "r²SCAN+rVV10": [0.23, 0.45, 0.66], "optB88-vdW": [0.34, 0.56, 0.77], "RPBE": [0.66, 0.87, 1.08]}, "log10_rate_constant_per_s": {"rev-vdW-DF2": [7.9, 9.1, 9.9], "r²SCAN+rVV10": [6.8, 8.2, 9.1], "optB88-vdW": [7.9, 9.1, 9.9], "RPBE": [11.3, 11.9, 12.3], "range": [4.5, 3.7, 3.2], "range_without_RPBE": [1.1, 0.9, 0.8]}}, "in_rev-vdW-DF2": {"bonded": "O to 1 Al", "bonds_to_the_slab_Å": {"O1–Al(s)": [2.04]}, "own_bonds_Å": {"O1–H2": 0.98, "O1–H3": 0.99}, "bader_charge_e": -0.14, "bader_charges_e": {"O1": -1.27, "H2": 0.57, "H3": 0.56}, "work_function_eV": {"clean": 3.87, "with_it": 3.52}, "largest_move_of_a_slab_atom_Å": 0.18, "wavenumbers_cm-1": "90 103 123 266 503 626 1518 3337 3565", "structure_Å": "O1 0.00 0.00 2.06; H2 0.37 -0.78 2.54; H3 0.68 0.72 2.12; Al(s) -0.29 -0.41 0.08"}, "run_times": ["a search for a fragment's poses with the learned potential PET-MAD (93 atoms): 120 s on 16 vCPUs (AMD EPYC).", "relaxations with a learned potential, and not DFT (93 atoms): 11 s on one shared H100.", "rev-vdW-DF2 relaxation of a slab, 4 runs (90 to 93 atoms): 31 to 248 s each on 16 vCPUs (AMD EPYC, Intel Xeon).", "rev-vdW-DF2 single point on a slab, with a search for lower electronic states, 3 runs (90 to 93 atoms): 43 to 1,275 s each on 16 vCPUs (Intel Xeon).", "r²SCAN+rVV10 single point on a slab, with a search for lower electronic states, 2 runs (90 to 93 atoms): 127 to 135 s each on 16 vCPUs (AMD EPYC).", "optB88-vdW single point on a slab, with a search for lower electronic states, 2 runs (90 to 93 atoms): 32 to 79 s each on 16 vCPUs (AMD EPYC, Intel Xeon).", "RPBE single point on a slab, with a search for lower electronic states, 2 runs (90 to 93 atoms): 42 to 43 s each on 16 vCPUs (AMD EPYC).", "rev-vdW-DF2 force constants of an adsorbate by finite differences in the DFT code (93 atoms): 196 s on 16 vCPUs (AMD EPYC)."]}